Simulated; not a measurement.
{"formula": "CrNi9Zn2", "space_group": "P4/mmm", "property": "plasma frequency and Fermi velocity", "method": {"name": "r²SCAN", "program": "The DFT code and BoltzTraP2 26.3.1", "known_error": "In our tests on 28 metals, its plasma frequencies missed the measured ones by 13% in the median and were mostly too high, most of all in the magnets Fe and FeSn, at 1.7 and 2.6 times the measured."}, "notes": ["BoltzTraP2 interpolated the bands from 371 irreducible k-points. The sums over the Fermi surface are at 300 K, without spin–orbit coupling. The plasma frequency is Drude's, unscreened. All electrons are taken to have one mean free path λ, which isn't calculated. Correlations that make electrons heavier are left out.", "These are the figures of the magnetic order that is given, and can change much with that order.", "The remaining notes are on the crystal's structure and ground state.", "r²SCAN puts the magnetic metals Cr, Fe and Co too low in energy beside many of their compounds, so one that has been made can seem unstable, most of all where that element is among its competing phases.", "r²SCAN can give a metal moments that are too large, or that the real one lacks, and can choose the wrong order."], "structure": {"cell": {"a": 3.523, "c": 10.604}, "sites": [["Cr", "1a", 0, 0, 0], ["Ni", "1c", 0.5, 0.5, 0], ["Ni", "2e", 0, 0.5, 0.5], ["Ni", "2h", 0.5, 0.5, 0.3327], ["Ni", "4i", 0, 0.5, 0.1648], ["Zn", "2g", 0, 0, 0.3341]], "relaxed_in": "r²SCAN", "starting_structure": "a calculated one from the Alexandria database"}, "values": {"plasma_frequency_eV": 3.42, "rms_fermi_velocity_1e5_m_per_s": 2.7, "resistivity_times_mean_free_path_1e-16_ohm_m2": 14.5, "lowest_plasma_frequency_eV": 2.57, "highest_plasma_frequency_eV": 3.77, "resistivity_times_mean_free_path_along_best_axis_1e-16_ohm_m2": 11.9, "resistivity_times_mean_free_path_along_worst_axis_1e-16_ohm_m2": 25.7, "spin_polarisation_of_current_percent": 23}, "ground_state": {"method": "r²SCAN", "program": "dft", "energy_above_hull_meV_per_atom": 6, "magnetic_order": "ferrimagnetic"}, "notes_on_the_results": {"notes": ["The plasma frequency is 3.77 eV in the ab plane and 2.57 along c, with a root mean square of 3.42.", "The resistivity times λ is 11.9 × 10⁻¹⁶ Ω m² in the ab plane and 25.7 along c, with a harmonic mean of 14.5.", "The mean plasma frequency is 2.68 eV for the majority spin and 2.13 eV for the minority spin, which add in squares. In these sums the two spins have 0.12 and 0.56 states per eV and atom, with root-mean-square velocities of 5.06 and 1.85 × 10⁵ m/s. With one relaxation time, the current's spin polarisation is 23%, in favour of the majority spin."]}, "run_times": {"this_property": ["r²SCAN single point with band energies, 5 runs (12 atoms, 726 k-points, spin-polarised): from 21 s (bands at 72 k-points) to 44 s (bands at 320 k-points) on 16 vCPUs (AMD EPYC), summing to 2.9 min.", "BoltzTraP2, band interpolation and Boltzmann transport, 3 runs (12 atoms, 26 bands): from 13 s (164 irreducible k-points) to 20 s (371 irreducible k-points) on 4 vCPUs (AMD EPYC), summing to 49 s.", "Together these used 50 vCPU-minutes."]}}